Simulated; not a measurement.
{"formula": "Na3Pu3SnSe8", "space_group": "R-3m", "property": "plasma frequency and Fermi velocity", "method": {"name": "r²SCAN+rVV10", "program": "The DFT code and BoltzTraP2 26.3.1", "known_error": "In our tests on 28 metals, its plasma frequencies missed the measured ones by 13% in the median and were mostly too high, most of all in the magnets Fe and FeSn, at 1.7 and 2.6 times the measured."}, "notes": ["BoltzTraP2 interpolated the bands from 146 irreducible k-points. The sums over the Fermi surface are at 300 K, without spin–orbit coupling. The plasma frequency is Drude's, unscreened. All electrons are taken to have one mean free path λ, which isn't calculated. Correlations that make electrons heavier are left out.", "In reality an actinide's 5f bands are much changed by spin–orbit coupling and by correlation, which are left out, so these figures are only a rough guide wherever those bands reach the Fermi level.", "These are the figures of the magnetic order that is given, and can change much with that order.", "The remaining notes are on the crystal's structure and ground state.", "A partly filled 5f shell has several states in r²SCAN, and a calculation can end in one that is up to 0.1 eV per atom above the lowest, with another gap and another ranking of the magnetic orders.", "r²SCAN puts the filled 5f levels of plutonium too high and the empty ones too low, which can close a gap, and then makes its magnetic order unreliable.", "r²SCAN+rVV10 can give a metal moments that are too large, or that the real one lacks, and can choose the wrong order."], "caution": "The crystal's structure or ground state is in some doubt; see the notes after the results.", "structure": {"cell": {"a": 8.333, "c": 20.493}, "sites": [["Na", "9d", 0.5, 0, 0.5], ["Pu", "9e", 0.5, 0, 0], ["Sn", "3a", 0, 0, 0], ["Se", "6c", 0, 0, 0.2541], ["Se", "18h", 0.1593, 0.8407, 0.0758]], "relaxed_in": "r²SCAN+rVV10", "starting_structure": "a calculated one from the Alexandria database"}, "values": {"plasma_frequency_eV": 1.04, "rms_fermi_velocity_1e5_m_per_s": 1.39, "resistivity_times_mean_free_path_1e-16_ohm_m2": 153, "lowest_plasma_frequency_eV": 0.39, "highest_plasma_frequency_eV": 1.24, "resistivity_times_mean_free_path_along_best_axis_1e-16_ohm_m2": 110, "resistivity_times_mean_free_path_along_worst_axis_1e-16_ohm_m2": 721, "spin_polarisation_of_current_percent": -35}, "ground_state": {"method": "r²SCAN+rVV10", "program": "dft", "energy_above_hull_meV_per_atom": 25, "magnetic_order": "ferromagnetic", "kind_of_order_is_decided_in_this_method": false}, "notes_on_the_results": {"notes": ["The plasma frequency is 1.24 eV in the ab plane and 0.39 along c, with a root mean square of 1.04.", "The resistivity times λ is 110 × 10⁻¹⁶ Ω m² in the ab plane and 721 along c, with a harmonic mean of 153.", "The mean plasma frequency is 0.59 eV for the majority spin and 0.85 eV for the minority spin, which add in squares. In these sums the two spins have 0.55 and 0.03 states per eV and atom, with root-mean-square velocities of 0.82 and 4.76 × 10⁵ m/s. With one relaxation time, the current's spin polarisation is 35%, in favour of the minority spin.", "The remaining notes are on the crystal's structure and ground state.", "The ground state's moments on plutonium are the spins alone, without the orbital moments that spin–orbit coupling brings. The real moments on plutonium, and their order, may be quite different, or they may vanish.", "The magnetic order is undecided, since the lowest states are too close to rank with confidence.", "Spin–orbit coupling takes the ground state's density of states at the Fermi level from 0.43 to 0.54 per eV per atom."]}, "run_times": {"this_property": ["r²SCAN+rVV10 single point with band energies, 5 runs (15 atoms, 6×6×6 k-mesh, spin-polarised): from 99 s (bands at 32 k-points) to 4.0 min (bands at 320 k-points) on 16 vCPUs (Intel Xeon), summing to 14 min.", "BoltzTraP2, band interpolation and Boltzmann transport, 3 runs (15 atoms, 7 bands): from 2 s (32 irreducible k-points) to 2 s (146 irreducible k-points) on 4 vCPUs (Intel Xeon), summing to 6 s.", "Together these used 3.8 vCPU-hours."]}}